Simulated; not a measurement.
{"reaction": "[Mg(SO₄)(H₂O)₅] ⇌ [Mg(SO₄)(OH)(H₂O)₄]⁻ + H⁺", "what": "Loss of a proton from Mg(II) with 1 × sulfate, at a net charge of 0", "ligand": {"name": "sulfate", "as_a_neutral_molecule": "H₂SO₄", "SMILES_without_its_movable_protons,_and_with_its_donors_numbered": "[O-:1]S([O-:2])(=[O:3])=[O:4]"}, "about": "An equilibrium in water at 25 °C and infinite dilution, of the sort that decides what wet etches, cleans and polishes dissolve and keep in solution. A complex here has one central atom, and is given in its lowest form found, with whatever number of bound waters that has. Ions and ligands are crossed to fill series, so many of these species would really precipitate, polymerise or react further, or form too slowly to be seen, and none of that is considered.", "series": ["Loss of a proton from M(II) with 1 × sulfate, at a net charge of 0", "Loss of a proton from Mg(II) with 1 × L, at a net charge of 0", "Loss of a proton from Mg(II) with n × sulfate, at a net charge of +2 − 2n", "Loss of a proton from Mg(II) with 1 × sulfate, at a net charge of q"], "method": {"solvent": "There are two models of the water, both inside a continuum. The fuller one gives each solute 12 explicit outer waters, beyond any that are bound to its centre. The other has no outer waters. The continuum has no hydrogen bonds, and hydrates small or highly charged ions too weakly, so without outer waters a reaction that neutralises charge is often too favourable by many powers of ten.", "structures": "The learned potential OrbMol-v2, with a cheap continuum and corrections from DFT, searched the number of bound waters, the donors, the protons' places, the shape and the conformation. The lowest forms were then relaxed in B3LYP-D4 by PySCF, in C-PCM water with SMD's radii, with def2-SVP on H to F, def2-TZVP on heavier atoms (less the main groups' f functions), and diffuse functions on N, chalcogens and halogens. They were ranked by their free energy in ωB97M-V, the main method, less 8 kJ/mol for each bound water, which is our estimate of its gain from outer waters. The lowest was given outer waters, as were any close second and any likely form with one or two more bound waters, which may last only among outer ones. The lowest of those was then taken, by that method and the potential's vibrations, or by DFT's own where those were in doubt. It's used in every method. The model with no outer waters uses the form from which that cluster was begun, which needn't be its own lowest. Except under its clusters, a species is described below as it is with no outer waters.", "outer_waters": "The learned potential searched about 250 arrangements of the outer waters on that form, and B3LYP-D4 relaxed the whole of the likeliest cluster in which the solute keeps its protons and ligands. Its vibrations are from one-sided differences of DFT's forces, less the potential's estimate of their anharmonic error. A solute X has the chemical potential of X(H₂O)₁₂, less that of (H₂O)₁₂ at a twelfth of the liquid's concentration. One minimum so stands for the liquid's many arrangements. Bound waters may come off as it relaxes, which leaves more than 12 outer ones, and those further ones are subtracted at water's own chemical potential. The solute's conformation isn't searched again among the waters, so it may keep an inner hydrogen bond that they would really open. A free ligand, or an ion with only water's ligands, usually has the mean of two or three independent searches. Any CCSD(T) value with outer waters is ωB97M-V's, plus what CCSD(T) changes in the reaction without them, in which each proton is for this counted as H₃O⁺ less H₂O. There is none if a species has another form among the waters.", "free_energies": "All methods share the terms for nuclear motion: a rigid rotor with B3LYP-D4's unscaled harmonic vibrations, from differences of its forces, with Grimme's free-rotor entropy for modes under about 100 cm⁻¹. Small imaginary wavenumbers, which waters' nearly free turns often give, count as real. The terms include the spin's multiplicity and the symmetry number, which for a complex and its clusters is that of its donors on the nearest ideal polyhedron, halved if it's chiral and its ligand isn't. A linear complex has the whole molecule's, if that is larger. Other forms, conformers and orbital degeneracy aren't counted. Solutes are at 1 mol/L, and water is the pure liquid.", "energies": "Final energies are single points by PySCF, in the def2-TZVPD basis with density fitting, in SMD's continuum of water at 25 °C, with SMD18's radii for Br and I and at least 2 Å for each metal. Elements past Kr have def2's scalar-relativistic core potentials, and there is no other relativity, no spin–orbit coupling and no counterpoise correction. The second continuum is C-PCM, with 1.2 times the van der Waals radii (1.32 Å for H, and at least 2.4 Å for metals) and no surface tensions. The values in a vacuum are on the same structures. There most ions with two or more negative charges don't bind their last electrons, which only the basis holds in.", "water": "With outer waters, a water molecule's chemical potential is the step from (H₂O)₁₂ to (H₂O)₁₃, by the means of about 16 searches of each. Without them, it's that of one molecule in the continuum, at 55.34 mol/L.", "protons": "With outer waters, the proton's chemical potential is calculated, as the step from (H₂O)₁₂ to H⁺(H₂O)₁₂. Without them it isn't calculated: its hydration free energy is −1112.5 kJ/mol, which Tissandier and colleagues derived from measurements (as given by Kelly, Cramer and Truhlar, J. Phys. Chem. B 111, 408).", "properties": "Charges, spins and Wiberg's bond orders are of ωB97M-V's orbitals in SMD, in intrinsic atomic orbitals that are built on the free atoms' Hartree–Fock orbitals. The frontier levels are that calculation's too, where the lowest empty one is often a diffuse state, and the dipole is about the centre of mass.", "tests": "Of 464 species that were searched again with twice the starts, 13 came out over 14 kJ/mol lower with outer waters, which is 2.5 powers of ten in a constant, and 13 as much higher. The largest fall was 25 kJ/mol. Of 925 searches of outer waters on ions that had several, 1 ended over 25 kJ/mol above their middle one, or the lower of two. Such a stray is left out, but wouldn't be noticed in a complex with a ligand, which nearly always has only one. In 189 reactions with no outer waters, ωB97M-V/def2-QZVPPD was 2.9 kJ/mol from the main method on average (4.2% of their free energies' mean size). In 189 reactions with no outer waters, ωB97M-V by Psi4 was 0.9 kJ/mol from the main method on average (1.3% of their free energies' mean size).", "runs": "The runs below include those on rival forms, whose warnings needn't apply to the forms that are used."}, "results": [{"model": "with 12 outer waters", "equation": "[Mg(SO₄)(H₂O)₅] ⇌ [Mg(SO₄)(OH)(H₂O)₄]⁻ + H⁺", "known_error": "Against 183 pKa values of complexes and oxoacids that were measured, or follow from measured constants, ωB97M-V's values with 12 outer waters were 1.6 powers of ten off on average (26% of their mean size), with a mean error of −0.3. The other methods' average misses were: PBE0-D3(BJ) 2.2, r²SCAN-D4 2.6, CCSD(T) 2.1 (on 81). Between like-charged cases that differ only in the ion or the ligand, the 1548 changes were off by 55% of their measured mean size, and 90% of the 1221 of a power of ten or more had the right sign. Within one oxidation state, the 563 changes were off by 80% of their measured mean size, and 85% of the 362 of a power of ten or more had the right sign. The check of ωB97M-V, whose marks were 2 powers of ten, 50% and 85%, was missed. For the 50 with this case's charges, the mean error was −1.0, with a standard deviation of 2.2. For the 5 with this ion, the mean error was −1.9, with a standard deviation of 2.0. Too few have this ligand to give an error for those.", "scatter": "Independent searches of one solute's outer waters scatter by about 6 kJ/mol, which here is a standard deviation of about 1.4 in the value.", "pKa": {"ωB97M-V": 9.9, "PBE0-D3(BJ)": 9.5, "r²SCAN-D4": 8.5}, "agreement": "The 3 methods agree in sign, and span 1.4, or 14% of ωB97M-V's value. They share the structures and the model of the water, whose errors aren't in that spread."}, {"model": "with no outer waters", "equation": "[Mg(SO₄)(H₂O)₅] ⇌ [Mg(SO₄)(OH)(H₂O)₄]⁻ + H⁺", "known_error": "Against 184 pKa values of complexes and oxoacids that were measured, or follow from measured constants, ωB97M-V's values with no outer waters were 3.7 powers of ten off on average (61% of their mean size), with a mean error of −1.6. The other methods' average misses were: PBE0-D3(BJ) 3.7, r²SCAN-D4 3.6, LC-ωPBE-D3(BJ) 3.8, CCSD(T) 4.3 (on 98). Between like-charged cases that differ only in the ion or the ligand, the 1583 changes were off by 91% of their measured mean size, and 87% of the 1256 of a power of ten or more had the right sign. Within one oxidation state, the 564 changes were off by 118% of their measured mean size, and 85% of the 363 of a power of ten or more had the right sign. The check of ωB97M-V, whose marks were 2 powers of ten, 50% and 85%, was missed. For the 51 with this case's charges, the mean error was −1.4, with a standard deviation of 3.9. For the 5 with this ion, the mean error was −0.4, with a standard deviation of 2.3. Too few have this ligand to give an error for those.", "pKa": {"ωB97M-V": 13.4, "PBE0-D3(BJ)": 16.0, "r²SCAN-D4": 14.7, "LC-ωPBE-D3(BJ)": 16.2}, "agreement": "The 4 methods agree in sign, and span 2.8, or 21% of ωB97M-V's value. They share the structures and the model of the water, whose errors aren't in that spread.", "in_another_continuum": {"ωB97M-V in C-PCM": 13.3}}], "free_energy's_parts_kJ_per_mol": {"ωB97M-V energy in a vacuum": 1303.6, "ωB97M-V SMD solvation": -62.6, "the protons' cited hydration": -1112.5, "B3LYP-D4 nuclear motion, with spin and symmetry": -51.9, "total with no outer waters": 76.6, "ωB97M-V change to the model with outer waters": -20.1, "total with 12 outer waters": 56.4}, "second_search": {"about": "The species were searched again, with twice the starts and other random numbers, and their outer waters once more. The record's other values are the first search's.", "equation": "[Mg(SO₄)(H₂O)₅] ⇌ [Mg(SO₄)(OH)(H₂O)₄]⁻ + H⁺", "ωB97M-V's pKa": {"with 12 outer waters": 8.6, "with no outer waters": 13.6}, "ωB97M-V_free_energy_above_the_first_search's_form_with_no_outer_waters_kJ_per_mol": {"[Mg(SO₄)(H₂O)₅]": -0.5, "[Mg(SO₄)(OH)(H₂O)₄]⁻": 0.3}}, "species": [{"species": "[Mg(SO₄)(H₂O)₅]", "spin": "singlet", "coordination_number": 6, "shape": "octahedral", "opposite_each_other": ["H₂O and H₂O", "H₂O and H₂O", "H₂O and sulfuryl O of SO₄"], "bonds_to_the_centre": [{"donor": "sulfuryl O of SO₄", "B3LYP-D4_lengths_Å": [2.045], "ωB97M-V_bond_orders": [0.11]}, {"donor": "H₂O", "B3LYP-D4_lengths_Å": [2.091, 2.093, 2.096, 2.098, 2.107], "ωB97M-V_bond_orders": [0.09, 0.09, 0.09, 0.09, 0.09]}], "ωB97M-V_charges_e": {"Mg": 1.65, "SO₄": -1.75, "H₂O, on average": 0.02}, "most_positive_proton": {"on": "O", "ωB97M-V_charge_e": 0.434, "B3LYP-D4_bond_length_Å": 0.97}, "ωB97M-V_levels_eV": {"highest filled": -9.815, "lowest empty": 0.484}, "ωB97M-V_dipole_D": 28.91, "ωB97M-V_SMD_solvation_energy_kJ_per_mol": -356.3, "B3LYP-D4_zero_point_energy_kJ_per_mol": 368.0, "symmetry_number": 4, "searched": {"relaxations by the learned potential": 440, "constitutions ranked by DFT": 29, "forms that DFT began to relax": 10}, "other_forms": [{"form": "[Mg(SO₄)(H₂O)₄]", "spin": "singlet", "shape": "octahedral", "donors": {"sulfuryl O of SO₄": 2, "H₂O": 4}, "free_energy_above_it_with_no_outer_waters_kJ_per_mol": {"ωB97M-V": 8.3, "PBE0-D3(BJ)": 11.3, "r²SCAN-D4": 13.1, "LC-ωPBE-D3(BJ)": 6.4}}, {"form": "[Mg(SO₄)(H₂O)₄]", "spin": "singlet", "shape": "trigonal bipyramidal", "donors": {"sulfuryl O of SO₄": 1, "H₂O": 4}, "free_energy_above_it_with_no_outer_waters_kJ_per_mol": {"ωB97M-V": 17.3, "PBE0-D3(BJ)": 14.7, "r²SCAN-D4": 18.6, "LC-ωPBE-D3(BJ)": 14.2}}], "B3LYP-D4_harmonic_wavenumbers_cm⁻¹": "40 74 87 100 115 125 132 137 143 152 154 176 188 209 217 245 250 257 285 306 311 316 344 378 394 404 443 447 488 493 503 537 552 579 596 610 845 878 952 1006 1037 1127 1576 1576 1580 1596 1604 3256 3269 3764 3764 3766 3814 3815 3838 3838 3841", "B3LYP-D4_atoms_Å": "Mg 0.000 0.000 0.000; O 1.278 0.193 1.585; S 2.606 0.910 1.607; O 2.365 2.326 1.206; O 3.493 0.254 0.604; O 3.183 0.833 2.954; O -1.614 0.406 1.269; O 0.273 2.040 -0.449; O -0.303 -2.046 0.341; O 1.652 -0.528 -1.182; O -1.328 -0.075 -1.613; H -1.188 -2.392 0.538; H -2.500 0.079 1.048; H -0.469 2.638 -0.274; H -1.507 -0.925 -2.044; H 1.751 -0.122 -2.056; H -1.503 0.239 2.218; H 2.471 -0.290 -0.669; H -1.234 0.569 -2.332; H 0.106 -2.692 -0.257; H 1.021 2.349 0.131", "its_clusters_with_outer_waters": [{"hydrogen_bonds_given_to_the_outer_waters": 8, "hydrogen_bonds_taken_from_them": 7, "ωB97M-V_charge_on_them_e": 0.12, "B3LYP-D4_bonds_to_the_centre_Å": {"sulfuryl O of SO₄": [2.093], "H₂O": [2.093, 2.094, 2.11, 2.111, 2.132]}, "ωB97M-V_chemical_potential_less_that_with_no_outer_waters_kJ_per_mol": -10.5}], "the_first_cluster's_B3LYP-D4_atoms_Å": "Mg 0.000 0.000 0.000; O 1.519 0.300 1.408; S 2.605 1.347 1.365; O 1.950 2.679 1.439; O 3.333 1.205 0.074; O 3.533 1.147 2.487; O -1.569 -0.122 1.379; O -0.293 2.085 -0.135; O 0.278 -2.065 0.211; O 1.466 0.186 -1.537; O -1.292 -0.327 -1.638; H -0.276 -2.455 0.926; H -1.641 -0.993 1.840; H -1.199 2.452 0.061; H -1.154 -1.210 -2.039; H 1.162 0.873 -2.179; H -1.771 0.595 2.032; H 2.263 0.581 -1.100; H -2.246 -0.244 -1.427; H 0.042 -2.546 -0.614; H 0.353 2.550 0.440; O -0.282 -2.847 -2.370; H 0.667 -2.749 -2.627; H -0.579 -3.696 -2.729; O -2.188 2.031 2.921; H -2.764 1.954 3.696; H -1.316 2.377 3.255; O 2.369 -2.143 -2.580; H 2.786 -2.014 -3.446; H 2.052 -1.246 -2.304; O 0.458 2.405 -2.798; H 0.071 2.469 -1.896; H -0.299 2.248 -3.384; O -2.803 2.921 0.392; H -2.719 2.719 1.352; H -3.275 2.140 0.033; O 0.689 -0.072 4.100; H 1.563 -0.018 4.557; H 0.918 -0.076 3.144; O 3.242 0.270 5.055; H 3.300 1.023 5.662; H 3.411 0.649 4.160; O -3.655 0.322 -0.382; H -3.079 0.045 0.368; H -4.500 -0.135 -0.257; O 0.282 2.709 3.758; H 0.434 1.779 4.040; H 0.846 2.803 2.959; O -1.439 -2.677 2.282; H -2.197 -3.279 2.240; H -1.095 -2.713 3.215; O -0.422 -2.460 4.758; H 0.301 -3.077 4.949; H 0.021 -1.592 4.563; O 4.357 -1.451 -0.449; H 4.046 -0.545 -0.247; H 3.755 -1.763 -1.150"}, {"species": "[Mg(SO₄)(OH)(H₂O)₄]⁻", "spin": "singlet", "coordination_number": 6, "shape": "octahedral", "opposite_each_other": ["H₂O and H₂O", "H₂O and OH", "H₂O and sulfuryl O of SO₄"], "bonds_to_the_centre": [{"donor": "sulfuryl O of SO₄", "B3LYP-D4_lengths_Å": [2.055], "ωB97M-V_bond_orders": [0.12]}, {"donor": "OH", "B3LYP-D4_lengths_Å": [1.993], "ωB97M-V_bond_orders": [0.13]}, {"donor": "H₂O", "B3LYP-D4_lengths_Å": [2.122, 2.126, 2.132, 2.198], "ωB97M-V_bond_orders": [0.09, 0.08, 0.09, 0.07]}], "ωB97M-V_charges_e": {"Mg": 1.65, "SO₄": -1.75, "H₂O, on average": -0.01, "OH": -0.84}, "most_positive_proton": {"on": "O", "ωB97M-V_charge_e": 0.429, "B3LYP-D4_bond_length_Å": 0.97}, "ωB97M-V_levels_eV": {"highest filled": -9.752, "lowest empty": 0.63}, "ωB97M-V_dipole_D": 18.75, "ωB97M-V_SMD_solvation_energy_kJ_per_mol": -418.9, "B3LYP-D4_zero_point_energy_kJ_per_mol": 335.4, "symmetry_number": 1, "searched": {"relaxations by the learned potential": 220, "constitutions ranked by DFT": 22, "forms that DFT began to relax": 9}, "other_forms": [{"form": "[Mg(SO₄)(OH)(H₂O)₃]⁻", "spin": "singlet", "shape": "trigonal bipyramidal", "donors": {"sulfuryl O of SO₄": 1, "OH": 1, "H₂O": 3}, "free_energy_above_it_with_no_outer_waters_kJ_per_mol": {"ωB97M-V": -3.4, "PBE0-D3(BJ)": -4.2, "r²SCAN-D4": 0.1, "LC-ωPBE-D3(BJ)": -5.9}}], "B3LYP-D4_harmonic_wavenumbers_cm⁻¹": "32 75 87 97 106 114 133 144 157 170 186 203 207 232 242 245 274 286 316 327 351 364 372 441 444 454 462 476 492 521 545 580 593 607 764 850 892 952 1008 1036 1125 1556 1572 1596 1600 3256 3280 3364 3768 3810 3814 3818 3840 3844", "B3LYP-D4_atoms_Å": "Mg 0.000 0.000 0.000; O -1.571 -1.253 0.430; S -1.848 -1.979 1.722; O -0.687 -2.874 2.000; O -1.960 -0.959 2.805; O -3.090 -2.751 1.598; O -1.302 1.567 -0.606; O 0.381 -0.356 -1.924; O 1.285 -1.507 0.790; O 1.796 1.211 -0.375; O -0.200 0.866 1.927; H -1.238 1.867 -1.526; H -1.353 2.374 -0.070; H 0.698 -1.233 -2.175; H 0.703 -2.121 1.312; H 1.997 -1.238 1.390; H 1.647 0.819 -1.273; H 1.691 2.169 -0.481; H -0.842 0.288 2.423; H 0.598 0.903 2.474", "forms_compared_with_outer_waters": {"about": "Each is from its own search, and as DFT left it. Their free energies are by ωB97M-V and the learned potential's vibrations, and are unsure by about 10 kJ/mol. ", "forms": [{"form": "[Mg(SO₄)(OH)(H₂O)₄]⁻", "spin": "singlet", "shape": "octahedral", "donors": {"sulfuryl O of SO₄": 1, "H₂O": 4, "OH": 1}, "free_energy_kJ_per_mol": 0}, {"form": "[Mg(SO₄)(OH)(H₂O)₃]⁻", "spin": "singlet", "shape": "trigonal bipyramidal", "donors": {"sulfuryl O of SO₄": 1, "OH": 1, "H₂O": 3}, "free_energy_kJ_per_mol": 38}]}, "its_clusters_with_outer_waters": [{"hydrogen_bonds_given_to_the_outer_waters": 6, "hydrogen_bonds_taken_from_them": 9, "ωB97M-V_charge_on_them_e": -0.3, "B3LYP-D4_bonds_to_the_centre_Å": {"sulfuryl O of SO₄": [2.126], "OH": [2.023], "H₂O": [2.097, 2.113, 2.136, 2.152]}, "ωB97M-V_chemical_potential_less_that_with_no_outer_waters_kJ_per_mol": -37.7}], "the_first_cluster's_B3LYP-D4_atoms_Å": "Mg 0.000 0.000 0.000; O -1.936 -0.870 0.115; S -2.459 -1.916 1.062; O -1.562 -3.099 1.003; O -2.437 -1.352 2.438; O -3.831 -2.284 0.668; O -0.519 2.008 -0.311; O 0.087 -0.103 -2.019; O 0.802 -1.935 0.277; O 2.007 0.730 0.263; O -0.297 0.307 2.093; H -1.083 2.190 -1.089; H -0.822 2.551 0.445; H 0.019 -0.988 -2.401; H 0.098 -2.547 0.586; H 1.542 -1.988 0.915; H 2.340 0.952 -0.644; H 2.020 1.562 0.793; H -1.005 -0.280 2.444; H 0.456 0.294 2.737; O 3.033 -1.231 1.834; H 3.951 -1.515 1.711; H 2.882 -0.501 1.186; O -3.667 1.063 -0.869; H -3.128 1.371 -1.630; H -3.087 0.384 -0.452; O -1.138 2.960 2.227; H -0.960 2.000 2.340; H -2.089 3.010 1.984; O 1.892 0.536 3.685; H 2.051 1.394 3.242; H 2.444 -0.107 3.189; O -4.987 -1.335 -1.733; H -4.598 -1.792 -0.960; H -4.677 -0.416 -1.602; O -3.740 2.751 1.271; H -3.743 2.219 0.432; H -4.427 3.426 1.167; O -1.731 1.583 -2.768; H -1.012 0.878 -2.599; H -1.488 2.057 -3.575; O 2.437 0.948 -2.404; H 1.507 0.537 -2.369; H 2.316 1.829 -2.788; O -0.202 -3.748 3.366; H -0.716 -3.510 2.564; H -0.383 -3.028 3.988; O -4.119 0.752 3.193; H -3.468 0.067 2.927; H -3.996 1.483 2.548; O 1.810 2.852 2.023; H 2.348 3.657 2.001; H 0.882 3.154 2.032; O -6.001 -0.890 1.868; H -5.305 -1.414 1.420; H -5.478 -0.243 2.390"}], "run_times": ["a search by a learned potential (OrbMol-v2, with a cheap continuum), with single points by B3LYP-D4 in C-PCM water in PySCF (21 atoms): 253 s on 16 vCPUs (AMD EPYC).", "relaxation of the likeliest forms by B3LYP-D4 in C-PCM water, in PySCF, 5 runs (18 to 21 atoms): 124 to 953 s each on 8 vCPUs (AMD EPYC, Intel Xeon).", "a search by a learned potential (OrbMol-v2, with a cheap continuum), with single points and forces by B3LYP-D4 in C-PCM water in PySCF, 4 runs (20 to 21 atoms): 338 to 469 s each on 16 vCPUs (AMD EPYC, Intel Xeon).", "a search by a learned potential (OrbMol-v2, with a cheap continuum), with single points by B3LYP-D4 in C-PCM water in PySCF (3 atoms): 18 s on 8 vCPUs (AMD EPYC).", "relaxation of the likeliest forms by B3LYP-D4 in C-PCM water, in PySCF (3 atoms): 17 s on 4 vCPUs (AMD EPYC).", "vibrations by B3LYP-D4 in C-PCM water, in PySCF (3 atoms): 5 s on 4 vCPUs (AMD EPYC).", "def2-TZVPD single points in PySCF, in four functionals in SMD water, and in ωB97M-V also in C-PCM and a vacuum, 18 runs (3 to 21 atoms): 11 to 809 s each on 4 vCPUs (AMD EPYC, Intel Xeon).", "vibrations by B3LYP-D4 in C-PCM water, in PySCF, 9 runs (17 to 21 atoms): 238 to 474 s each on 16 vCPUs (AMD EPYC, Intel Xeon).", "a search of outer waters by a learned potential (OrbMol-v2, with a cheap continuum), 5 runs (53 to 57 atoms): 706 to 1,721 s each on 32 vCPUs (AMD EPYC, Intel Xeon).", "relaxation with outer waters by B3LYP-D4 in C-PCM water, in PySCF, 5 runs (53 to 57 atoms): 702 to 1,443 s each on 16 vCPUs (AMD EPYC, Intel Xeon).", "vibrations with outer waters by B3LYP-D4 in C-PCM water, in PySCF, 12 runs (56 to 57 atoms): 1,486 to 2,410 s each on 32 vCPUs (AMD EPYC, Intel Xeon).", "def2-TZVPD single points in PySCF, in three functionals in SMD water, 5 runs (53 to 57 atoms): 732 to 840 s each on 32 vCPUs (AMD EPYC, Intel Xeon)."]}